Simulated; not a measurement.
{"formula": "Eu3MnO6", "space_group": "R-3", "property": "plasma frequency and Fermi velocity", "method": {"name": "r²SCAN+U (U = 1.7 eV on Mn)", "program": "The DFT code and BoltzTraP2 26.3.1", "known_error": "In our tests on 28 metals, its plasma frequencies missed the measured ones by 13% in the median and were mostly too high, most of all in the magnets Fe and FeSn, at 1.7 and 2.6 times the measured."}, "notes": ["BoltzTraP2 interpolated the bands from 342 irreducible k-points. The sums over the Fermi surface are at 300 K, without spin–orbit coupling. The plasma frequency is Drude's, unscreened. All electrons are taken to have one mean free path λ, which isn't calculated. Correlations that make electrons heavier are left out.", "These figures depend on the U, and this method can leave a real Mott insulator metallic.", "These are the figures of the magnetic order that is given, and can change much with that order.", "The remaining notes are on the crystal's structure and ground state.", "r²SCAN can make the volume of a compound of divalent Eu 5% too small. It also binds trivalent Eu too weakly, by about 0.6 eV for each Eu atom beyond its usual error, in our test against measurement.", "r²SCAN+U can choose the wrong magnetic order, or give one to a crystal that really has none."], "caution": "Some of these results are doubtful; see the notes after them.", "values": {"plasma_frequency_eV": 0.37, "rms_fermi_velocity_1e5_m_per_s": 0.31, "resistivity_times_mean_free_path_1e-16_ohm_m2": 122, "lowest_plasma_frequency_eV": 0.3, "highest_plasma_frequency_eV": 0.4, "resistivity_times_mean_free_path_along_best_axis_1e-16_ohm_m2": 108, "resistivity_times_mean_free_path_along_worst_axis_1e-16_ohm_m2": 166, "spin_polarisation_of_current_percent": 100}, "structure": {"cell": {"a": 9.528, "c": 10.825}, "sites": [["Eu", "18f", 0.0424, 0.2687, 0.2004], ["Mn", "3a", 0, 0, 0], ["Mn", "3b", 0, 0, 0.5], ["O", "18f", 0.0272, 0.1773, 0.8971], ["O", "18f", 0.0299, 0.1885, 0.4043]], "relaxed_in": "r²SCAN+U (U = 1.7 eV on Mn)", "starting_structure": "a guess, made by putting other elements into another crystal's structure, and relaxing or resizing it with learned potentials"}, "ground_state": {"method": "r²SCAN+U", "program": "dft", "energy_above_hull_meV_per_atom": 57, "magnetic_order": "ferrimagnetic", "kind_of_order_is_decided_in_this_method": false}, "notes_on_the_results": {"notes": ["The plasma frequency is 0.40 eV in the ab plane and 0.30 along c, with a root mean square of 0.37.", "The resistivity times λ is 108 × 10⁻¹⁶ Ω m² in the ab plane and 166 along c, with a harmonic mean of 122.", "The mean plasma frequency is 0.37 eV for the majority spin and 0.00 eV for the minority spin, which add in squares. In these sums the two spins have 0.75 and 0.00 states per eV and atom. With one relaxation time, the current's spin polarisation is 100%, in favour of the majority spin.", "r²SCAN+U puts europium's filled 4f states too high, so the real crystal may be a semiconductor, with no Fermi surface.", "The remaining notes are on the crystal's structure and ground state.", "Its Eu has a moment of about 6 μB, which marks it as trivalent, or nearly so. The real trivalent ion has no moment in its ground state, since its orbital moment, which is left out here, cancels its spin. r²SCAN+U also puts its one empty majority-spin 4f level at or just above the Fermi level, which closes any real gap or makes it far too narrow.", "The magnetic order is undecided, since the lowest states are too close to rank with confidence.", "The Mn ions lie on a symmetry axis and, by a rough count from the net moment, may have their d level partly filled. Uniform strains that split it led to no clearly lower state, but no run started from a Jahn–Teller distortion that alternates from ion to ion. So r²SCAN+U could have missed a gap that needs such a distortion, or an order of the orbitals or charges.", "r²SCAN puts europium's filled 4f states too high, which often closes a gap, and then makes its magnetic order unreliable. In that functional the crystal's electrons nearly fill whole bands, so the real one may well be a semiconductor."]}, "run_times": {"this_property": ["r²SCAN+U single point with band energies, 8 runs (20 atoms, 324 k-points, spin-polarised): from 40 s (bands at 160 k-points) to 2.2 min (bands at 171 k-points) on 16 vCPUs, summing to 11 min.", "BoltzTraP2, band interpolation and Boltzmann transport, 3 runs (20 atoms, 11 bands): from 4 s (148 irreducible k-points) to 6 s (342 irreducible k-points) on 4 vCPUs (AMD EPYC), summing to 15 s.", "Together these used 3.0 vCPU-hours."]}}